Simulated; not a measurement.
{"material": "amorphous Si₅₉H₂₉C₁₂ at 2.250 g/cm³", "family": "covalent amorphous films", "design": {"base": "Si", "second": "C", "second_percent": 12, "third": "H", "third_percent": 29, "fourth": null, "fourth_percent": 0, "packing": 101}, "nominal_atomic_percent": {"C": 12.0, "H": 29.0, "Si": 59.0}, "method": "One cell of this glass, which learned potentials quenched from the melt and DFT then relaxed. One cell's values scatter about the glass's. Springs hindered gas molecules from forming while it was hot, and where there is Si they also hinder any O from bonding to C or H. The density is an input. So fast a quench leaves far more dangling bonds than a real film has, and the composition may really crystallise or unmix. VASP then calculated the cells in r²SCAN+rVV10 at one k-point, without spin. A cell counts as relaxed if no force is over 0.15 eV/Å. A learned potential proposes how the ions follow a strain or a field, and directions in which it slides are pinned. That can leave one cell's modulus a fifth too high. The moduli are Voigt's averages, an upper bound. Neighbours are counted within 0.4 Å of the sum of their covalent radii but not across four-membered rings, and their means are over the atoms other than hydrogen. The mean bond length averages each kind of bond's median, and leaves out bonds to hydrogen. The formation energy is from the elements' crystals and molecules, whose runs had their own cutoff and k-meshes, with no correction. The electrons' responses are plain r²SCAN's. The spectrum is of independent electrons on a finer mesh, with the empty bands raised by HSE06's shift. The index is at 633 nm, from ε∞ in a finite field, with that spectrum's dispersion. A defect's absorption can pull a cell's index below √ε∞.", "check_against_measurements": {"summary": "Against measurements on deposited films, at their measured densities, this method's mean error, and its root-mean-square error in a change, were: Young's modulus 15% high and 31% (9 cases, and 4 with no value); index 31% high and 76% (10 cases, and 7 with no value); dielectric constant κ 4% low and 23% (13 cases, and 1 with no value). Over amorphous materials of all sorts, they were 1% high and 2% for 50 bond lengths, and 1% high and 13% for 53 coordination numbers. The index did no better than predicting no change. No formation energy or thermal conductivity was compared.", "properties": {"Young's modulus": {"bar": "missed, with an error in a change of 31%, against a bar of 22% and 143% for predicting no change", "least_change_taken_as_resolved": "37%"}, "dielectric constant κ": {"bar": "missed, with an error in a change of 23%, against a bar of 15% and 40% for predicting no change", "least_change_taken_as_resolved": "27%"}, "mean bond length": {"bar": "missed, with an error in a change of 2.7% among films, against a bar of 2% and 22% for predicting no change", "least_change_taken_as_resolved": "4%"}, "mean coordination number": {"bar": "missed, with an error in a change of 13% (15% among films), against a bar of 10% and 69% for predicting no change", "least_change_taken_as_resolved": "17%"}}, "failed": {"refractive index": "an error in a change of 76%, against a bar of 3.5% and 18% for predicting no change"}}, "caution": "Some of these results are doubtful; see the notes after them.", "atoms_in_the_cell": {"C": 15, "H": 36, "Si": 73}, "density_g_per_cm3": 2.25, "youngs_modulus_gpa": 93.895, "mean_coordination": 4.0, "mean_bond_length_angstrom": 2.247, "formation_energy_ev_per_atom": 0.2, "pressure_gpa": 4.221, "bulk_modulus_gpa": 70.572, "shear_modulus_gpa": 36.728, "hse06_gap_between_levels_at_gamma_ev": 0.281, "failures": ["It gave no response to a field. Its gap in r²SCAN is under 0.25 eV, which is too narrow for a finite field."], "structure_from_the_learned_potential": {"cubic_cell_side_angstrom": 11.871, "positions_angstrom": {"C": [[8.563, 9.194, 5.525], [4.561, 6.064, 4.96], [7.184, 9.322, 4.83], [3.665, 9.789, 4.568], [6.538, 10.664, 5.014], [6.849, 10.542, 7.485], [3.715, 0.237, 2.157], [3.239, 0.781, 5.052], [9.721, 9.474, 4.588], [5.179, 7.469, 1.814], [9.291, 0.126, 6.353], [6.01, 11.385, 3.833], [6.105, 0.815, 6.323], [8.541, 2.147, 3.462], [6.432, 11.246, 6.235]], "H": [[4.151, 7.827, 1.887], [5.126, 10.047, 1.195], [4.115, 8.97, 4.003], [8.863, 1.004, 6.833], [9.057, 0.21, 5.293], [5.653, 8.01, 0.995], [8.672, 8.166, 5.888], [10.373, 0.198, 6.457], [11.285, 10.089, 6.641], [5.696, 7.775, 2.716], [6.527, 8.518, 5.187], [8.583, 1.072, 3.293], [9.346, 9.766, 8.112], [4.514, 2.56, 0.837], [4.754, 6.68, 4.088], [5.607, 2.179, 2.856], [6.553, 1.218, 7.232], [6.238, 10.837, 2.916], [7.301, 9.138, 3.76], [6.6, 1.352, 5.506], [8.194, 10.353, 2.068], [6.909, 7.009, 3.473], [9.399, 9.281, 3.574], [8.18, 2.355, 4.468], [5.096, 5.123, 4.851], [4.11, 11.067, 6.964], [7.601, 4.851, 2.692], [11.473, 2.461, 0.468], [5.093, 4.765, 2.615], [10.574, 8.83, 4.799], [6.472, 0.495, 3.727], [4.748, 2.906, 5.608], [10.088, 10.499, 4.596], [9.539, 2.564, 3.355], [4.939, 6.589, 5.838], [7.87, 2.605, 2.741]], "Si": [[0.069, 1.547, 4.789], [2.947, 2.232, 8.01], [0.563, 6.173, 8.941], [5.16, 5.631, 1.413], [3.172, 3.614, 10.009], [10.781, 9.539, 9.839], [11.161, 0.76, 9.141], [11.211, 3.039, 8.757], [11.636, 3.287, 6.477], [1.494, 7.649, 5.725], [11.264, 5.187, 3.586], [8.801, 3.942, 11.862], [6.679, 10.357, 10.957], [1.63, 5.481, 3.113], [8.694, 9.246, 11.08], [0.891, 10.055, 10.926], [8.728, 1.592, 11.771], [10.429, 4.882, 1.366], [5.883, 3.687, 9.946], [2.248, 2.238, 4.365], [2.225, 8.904, 7.65], [7.457, 7.182, 10.832], [6.631, 0.635, 0.122], [5.955, 8.863, 7.744], [0.245, 0.385, 11.209], [3.317, 5.376, 0.035], [0.36, 3.76, 0.395], [10.795, 7.26, 10.063], [2.659, 7.067, 8.916], [5.081, 1.46, 1.668], [4.069, 9.672, 6.44], [8.187, 5.44, 5.759], [6.968, 11.539, 9.055], [2.082, 3.814, 6.29], [4.387, 1.601, 6.249], [3.572, 7.598, 10.927], [3.865, 10.755, 0.855], [9.425, 4.316, 9.609], [7.043, 3.625, 6.605], [11.339, 6.929, 0.423], [8.844, 0.967, 9.462], [1.706, 6.786, 1.138], [2.725, 5.804, 5.129], [10.414, 0.395, 0.927], [0.092, 0.465, 2.659], [2.305, 3.745, 1.686], [4.123, 11.499, 3.894], [5.692, 4.944, 7.953], [0.892, 4.138, 10.003], [8.823, 6.481, 9.115], [3.74, 0.008, 10.659], [2.182, 9.105, 0.741], [1.782, 9.691, 4.622], [7.179, 6.748, 7.448], [1.367, 0.428, 7.982], [10.465, 5.125, 5.757], [3.383, 5.039, 8.051], [10.933, 8.726, 1.858], [8.628, 10.36, 6.969], [1.605, 11.868, 5.693], [7.961, 6.011, 3.541], [11.537, 6.876, 6.878], [6.784, 5.061, 11.715], [9.971, 6.855, 2.729], [7.855, 2.964, 8.694], [11.659, 9.101, 7.692], [0.815, 10.043, 2.57], [9.364, 10.205, 1.155], [2.193, 1.327, 1.892], [5.578, 1.29, 9.993], [2.226, 1.659, 11.383], [2.384, 10.636, 9.25], [5.59, 8.452, 10.09]]}}, "structure_relaxed_by_dft": {"cubic_cell_side_angstrom": 11.871, "positions_angstrom": {"C": [[8.492, 9.165, 5.537], [4.595, 6.103, 5.023], [7.082, 9.224, 4.917], [3.623, 9.783, 4.564], [6.452, 10.572, 5.11], [6.795, 10.505, 7.595], [3.716, 0.336, 2.251], [3.224, 0.73, 5.152], [9.553, 9.563, 4.535], [5.23, 7.35, 1.701], [9.236, 0.076, 6.415], [6.003, 11.325, 3.918], [6.064, 0.744, 6.406], [8.607, 2.15, 3.371], [6.354, 11.174, 6.331]], "H": [[4.501, 7.846, 1.059], [4.997, 10.05, 1.303], [4.063, 8.965, 3.981], [8.929, 0.95, 6.993], [8.885, 0.252, 5.395], [6.199, 7.818, 1.497], [8.708, 8.135, 5.854], [10.329, 0.06, 6.397], [11.291, 10.089, 6.637], [4.943, 7.597, 2.723], [6.47, 8.417, 5.346], [8.749, 1.07, 3.29], [9.329, 9.668, 8.101], [4.579, 2.685, 1.049], [5.022, 6.72, 4.236], [5.673, 2.156, 3.057], [6.546, 1.164, 7.298], [6.217, 10.761, 3.003], [7.135, 9.011, 3.843], [6.542, 1.282, 5.573], [8.187, 10.417, 2.089], [6.808, 6.887, 3.255], [9.33, 9.071, 3.591], [8.175, 2.405, 4.342], [5.127, 5.144, 5.029], [4.058, 11.045, 7.049], [7.755, 4.732, 2.779], [11.272, 2.556, 0.138], [5.222, 4.684, 2.642], [10.551, 9.251, 4.853], [6.52, 0.414, 3.828], [4.721, 2.874, 5.795], [9.585, 10.635, 4.313], [9.569, 2.653, 3.255], [4.769, 6.61, 5.977], [7.928, 2.486, 2.586]], "Si": [[0.043, 1.532, 4.921], [2.87, 2.046, 8.103], [0.531, 6.168, 8.813], [5.297, 5.477, 1.387], [3.195, 3.589, 9.811], [10.795, 9.586, 9.845], [11.191, 0.824, 9.207], [11.278, 3.079, 8.672], [11.658, 3.391, 6.392], [1.443, 7.582, 5.607], [11.492, 5.447, 3.458], [8.968, 3.967, 11.816], [6.6, 10.387, 11.036], [1.864, 5.609, 2.67], [8.668, 9.306, 11.048], [0.909, 10.115, 10.947], [8.734, 1.631, 11.787], [10.522, 5.042, 1.31], [6.142, 3.701, 9.908], [2.245, 2.185, 4.494], [2.198, 8.836, 7.543], [7.482, 7.206, 10.884], [6.627, 0.687, 0.217], [5.876, 8.839, 7.883], [0.285, 0.44, 11.296], [3.664, 4.922, 11.701], [0.254, 3.787, 0.135], [10.831, 7.304, 9.987], [2.656, 6.947, 8.71], [5.127, 1.53, 1.821], [4.051, 9.669, 6.459], [8.189, 5.491, 5.783], [6.908, 11.579, 9.13], [2.12, 3.942, 6.141], [4.361, 1.531, 6.356], [3.5, 7.105, 10.821], [3.807, 10.871, 0.938], [9.507, 4.336, 9.548], [7.16, 3.548, 6.462], [11.433, 7.046, 0.33], [8.853, 0.954, 9.492], [1.885, 7.188, 0.76], [2.75, 5.857, 4.796], [10.418, 0.463, 0.958], [0.007, 0.585, 2.764], [2.195, 3.708, 1.303], [4.116, 11.495, 3.952], [5.858, 4.861, 7.892], [0.971, 4.183, 9.863], [8.826, 6.504, 9.123], [3.716, 0.134, 10.753], [1.925, 9.507, 1.065], [1.74, 9.676, 4.695], [7.185, 6.806, 7.481], [1.337, 0.272, 8.078], [10.486, 5.198, 5.568], [3.525, 4.941, 7.895], [10.842, 8.751, 1.814], [8.56, 10.305, 7.012], [1.577, 11.805, 5.801], [7.923, 5.987, 3.551], [11.49, 6.893, 6.795], [6.953, 5.04, 11.722], [9.882, 6.895, 2.674], [7.986, 2.966, 8.591], [11.674, 9.116, 7.701], [0.553, 10.146, 2.792], [9.322, 10.288, 1.127], [2.173, 1.438, 2.193], [5.589, 1.394, 10.096], [2.215, 1.792, 11.518], [2.529, 10.568, 9.339], [5.5, 8.388, 10.269]]}}, "notes_on_the_results": {"known_limit": "A later test found that the cells of amorphous Si₅₉H₂₉C₁₂ at 2.250 g/cm³ (a packing of 101) have partly unmixed. On average, Si is 94% of the atoms in a cell's richer half and 36% in the other, where a random mix would give about 66% and 52%. The means over the cells may therefore depend on their size, and needn't be a uniform film's. "}, "run_times": ["melt and quenches on learned NEPs in LAMMPS, and an anneal on PET-MAD-S 1.6, 6 runs (124 to 125 atoms): 3,287 to 14,198 s each on 4 vCPUs (AMD EPYC, Intel Xeon).", "r²SCAN+rVV10 relaxation in VASP, 6 runs (124 to 125 atoms): 429 to 1,448 s each on 16 vCPUs (AMD EPYC, Intel Xeon).", "r²SCAN response to a field in VASP, 2 runs (124 atoms): 2,141 to 2,572 s each on 16 vCPUs (AMD EPYC).", "r²SCAN+rVV10 force constants in VASP, 2 runs (124 atoms): 1,005 to 1,072 s each on 16 vCPUs (AMD EPYC).", "r²SCAN+rVV10 elastic constants in VASP, 6 runs (124 to 125 atoms): 807 to 1,740 s each on 16 vCPUs (AMD EPYC, Intel Xeon).", "HSE06 levels in VASP, 4 runs (124 to 125 atoms): 91 to 143 s each on 16 vCPUs (AMD EPYC).", "r²SCAN optical spectrum in VASP, 4 runs (124 to 125 atoms): 410 to 721 s each on 16 vCPUs (AMD EPYC, Intel Xeon).", "r²SCAN response to a field in VASP, with no result, 2 runs: 84 to 93 s each on 16 vCPUs (AMD EPYC, Intel Xeon)."]}